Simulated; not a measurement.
{"formula": "Hf2TiO6", "space_group": "P4_2/mnm", "property": "dielectric response", "method": {"name": "r²SCAN perturbation theory, at 0 K", "program": "dft", "known_error": "In our tests against measurements, in r²SCAN, electronic permittivities over 5, in transition metals' compounds, were typically 16% too high (12 crystals), and static ones over 40 were from 6 to 130% too high, the largest worst (8, mostly measured at room temperature)."}, "notes": ["The indices and the reflectance, at normal incidence, hold well below the gap and above the vibrations, and the polarisability is by Clausius and Mossotti's relation. A single permittivity is a mean over directions, and the single index and the reflectance follow from the mean electronic permittivity. The principal indices are listed lowest first, and the birefringence is their spread.", "Tensors have x along a and y in the plane of a and b, and a Born tensor is that of the atom at its site's listed position, with a row for each direction of the field. An element's sites are numbered in the structure's order.", "The listed frequencies are harmonic, at Γ and transverse, with each degenerate set given once. Stability away from Γ wasn't calculated.", "The values leave out spin–orbit coupling.", "The remaining notes are on the crystal's structure and ground state.", "In a wide-gap oxide of Ti, V, Nb, Ta, Mo or W, the gap in r²SCAN is typically 0 to 15% below the measured edge of absorption, by our tests."], "caution": "Some of these results are doubtful; see the notes after them.", "structure": {"cell": {"a": 4.756, "c": 9.4}, "sites": [["Hf", "4e", 0, 0, 0.3329], ["Ti", "2a", 0, 0, 0], ["O", "4f", 0.2956, 0.2956, 0], ["O", "8j", 0.3089, 0.3089, 0.3411]], "relaxed_in": "r²SCAN", "starting_structure": "a calculated one from the Alexandria database"}, "values": {"static_permittivity": 49.5, "electronic_permittivity": 5.13, "ionic_permittivity": 44.4, "refractive_index": 2.27, "principal_refractive_indices": [2.22, 2.22, 2.354], "birefringence": 0.134, "reflectance_below_the_gap": 0.15, "electronic_polarisability_Å3_per_formula_unit": 14.7, "static_permittivity_tensor": [[49.5, 0, 0], [0, 49.5, 0], [0, 0, 49.5]], "electronic_permittivity_tensor": [[4.93, 0, 0], [0, 4.93, 0], [0, 0, 5.54]], "born_charges_e": [{"site": "Hf", "mean": 5.82, "tensor": [[5.53, 0.68, 0], [0.68, 5.53, 0], [0, 0, 6.41]]}, {"site": "Ti", "mean": 6.05, "tensor": [[5.73, 0.74, 0], [0.74, 5.73, 0], [0, 0, 6.69]]}, {"site": "O1", "mean": -2.96, "tensor": [[-2.95, -1.63, 0], [-1.63, -2.95, 0], [0, 0, -2.98]]}, {"site": "O2", "mean": -2.94, "tensor": [[-2.72, -1.37, -0.24], [-1.37, -2.72, -0.24], [-0.2, -0.2, -3.39]]}], "infrared_active_frequencies_cm-1": [75, 183, 232, 262, 277, 303, 349, 384, 454, 509, 524, 745], "permittivity_that_each_adds": [1.67, 22.5, 14.0, 3.03, 0.0, 0.17, 0.67, 0.13, 1.94, 0.3, 0.01, 0.0], "other_optical_frequencies_cm-1": [69, 95, 132, 165, 201, 215, 215, 220, 281, 329, 333, 373, 411, 414, 417, 456, 495, 504, 544, 621, 632, 666, 714, 737, 806], "highest_polar_longitudinal_frequency_cm-1": 753}, "ground_state": {"method": "r²SCAN", "program": "dft", "energy_above_hull_meV_per_atom": 50, "magnetic_order": "none"}, "notes_on_the_results": {"notes": ["The k-mesh may be coarse for the vibrations. It wasn't refined further, since a small error in their forces would change the static permittivity by under 4%.", "Of the 44.4 that the ions add to the mean permittivity, 22.5 comes from the vibration at 183 cm⁻¹ (kinetic energy 80% O and 19% Hf) and 14.0 from that at 232 cm⁻¹ (81% O and 17% Hf). The lowest vibration that adds 0.1 or more is at 75 cm⁻¹ (66% Hf and 33% Ti), and adds 1.67. The polar vibrations' mean frequency, weighted by what each adds and taken over inverse squares, is 185 cm⁻¹.", "The lowest optical vibration's kinetic energy is 97% Hf, and the highest one's 100% O.", "The structure's symmetry forbids piezoelectricity."]}, "run_times": {"this_property": ["r²SCAN DFPT Γ-point phonons, permittivity and Born charges with their ground state (18 atoms, 75 k-points, further k-points of its own for the field's response): 49 s on 16 vCPUs (AMD EPYC)."]}}